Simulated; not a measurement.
{"formula": "FeNiRhZn", "space_group": "F-43m", "property": "orbital make-up of the electronic states", "method": {"name": "r²SCAN, with Löwdin's projections of the states", "program": "our DFT code", "known_error": "In our tests on 61 crystals, our DFT code and VASP agreed within 0.05 eV on a centre and 1 point on a share nine times in ten, but another choice of orbitals often changes a share by 10 to 60% of itself, and typically moves a centre by 0.1 eV, or by 0.3 for an early metal's d and 0.7 for a metal's p."}, "notes": ["Our DFT code projects the states on free atoms' orbitals, made orthogonal by Löwdin's method, and our own script averages over energy, so counts and shares are approximate.", "A shell's centre is the mean energy of the middle 80% of its filled states, over all its element's atoms, and its marks are the means around their 10% and 90% points. Its count includes its share of the bonds, so a formally empty shell has one too.", "In our tests against measurement (in arXiv:1505.05245 and arXiv:2007.11150), r²SCAN put the d states of Zn and Cd 1.6 to 3.2 eV too high.", "Energies are from the Fermi level, and states are counted down to −12 eV, or −17 for Zn 3d. A shell may have gaps between its marks, so its centre is a mean and needn't be a level. Weight in a distant band can pull a mark far out, and the centre too.", "Densities of states are of both spins, and are converged to about 5%, except beside narrow peaks and in dips. Those at the Fermi level are averaged over about 0.1 eV, so beside a steep edge they take in its tail.", "The rest of the states lies in shells that aren't named, such as most elements' outer s, or in no orbital, as between the atoms. Most metals' empty p shells aren't projected on, so their neighbours' counts and shares take in part of that weight.", "The remaining notes are on the crystal's structure and ground state.", "r²SCAN puts the magnetic metals Cr, Fe and Co too low in energy beside many of their compounds, so one that has been made can seem unstable, most of all where that element is among its competing phases.", "r²SCAN can give a metal moments that are too large, or that the real one lacks, and can choose the wrong order."], "values": {"filled_shells": {"Fe 3d": {"electrons_per_atom": 6.5, "centre_eV": -4.0, "lower_mark_eV": -5.6, "upper_mark_eV": -1.8}, "Ni 3d": {"electrons_per_atom": 8.9, "centre_eV": -2.5, "lower_mark_eV": -4.2, "upper_mark_eV": -1.4}, "Rh 4d": {"electrons_per_atom": 8.6, "centre_eV": -3.18, "lower_mark_eV": -5.8, "upper_mark_eV": -1.5}, "Zn 3d": {"electrons_per_atom": 10.0, "centre_eV": -7.54, "lower_mark_eV": -7.8, "upper_mark_eV": -6.6}}, "states_at_the_fermi_level_per_eV_per_atom": 0.75, "mean_states_per_eV_per_atom_in_ranges_from_the_fermi_level": {"−1.5 to 0 eV": 0.44, "−0.3 to 0 eV": 0.34, "0 to 0.3 eV": 1.03, "0 to 1.5 eV": 0.9}, "shares_at_the_fermi_level_percent": {"Ni 3d": 38, "Fe 3d": 27, "Rh 4d": 19, "the rest": 15}, "states_at_the_fermi_level_per_eV_per_atom_of_its_element": {"Fe 3d": 0.83, "Ni 3d": 1.14, "Rh 4d": 0.58, "Zn 3d": 0.007}}, "structure": {"cell": {"a": 5.851}, "sites": [["Fe", "4a", 0, 0, 0], ["Ni", "4c", 0.25, 0.25, 0.25], ["Rh", "4d", 0.75, 0.75, 0.75], ["Zn", "4b", 0.5, 0.5, 0.5]], "relaxed_in": "r²SCAN", "starting_structure": "a calculated one from the Alexandria database"}, "ground_state": {"method": "r²SCAN", "program": "our DFT code", "energy_above_hull_meV_per_atom": 26, "magnetic_order": "ferromagnetic"}, "notes_on_the_results": {"notes": ["Within 1.5 eV of the Fermi level the density of states, per eV and atom and averaged over about 0.1 eV, is highest (1.35) at the lower end of that range. Within 1.5 eV of the Fermi level it is lowest (0.15) at −0.50 eV."]}, "run_times": {"this_property": ["Our DFT code, r²SCAN single point with density of states (4 atoms, 11×11×11 k-mesh, 19×19×19 k-mesh for the density of states, spin-polarised): 46 s on 4 vCPUs (AMD EPYC)."]}}